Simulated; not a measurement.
{"film": "amorphous In–Ga–Zn oxide (In:Ga:Zn = 2:3:1)", "defect": "an oxygen vacancy", "method": "Plane-wave PAW DFT in VASP 6.6.1, with the potentials In_d, Ga_d_GW, Zn, O and H, at 450 eV, in a periodic amorphous cell of about 72 metal atoms, made self-consistent at the one k-point (¼, ¼, ¼). Each run begins with a rough one in PBEsol, which in a charged cell gives a BRMIX warning, as it starts from neutral atoms. Every run is a single point at a structure that r²SCAN relaxed in our DFT code, in a cell that a learned potential had quenched. A defect's structure is a minimum from a search about one site. It needn't be the lowest there, nor its charge the stable one. The cell has one defect for about 100 O, and a uniform background cancels any charge. Its O are matched to the perfect film's by the least movement, which also names any vacant site, and a distance from the defect is from the nearest of that site and its H. The O K edge is the absorption of X-rays by one O's 1s electron, in the dipole approximation, as the mean of three polarisations. The cell is made self-consistent, without spin, with a whole 1s electron or half of one taken from that O and from the cell, in the meta-GGA r²SCAN or LAK. With that density held, the empty levels are found at four special k-points. A line's energy is its level, plus the cost in total energy of the whole hole in the same functional, plus one constant for each method, which puts crystalline ZnO's highest peak at 537.6 eV, the median of seven published spectra, which span 1.1 eV. Lines are Gaussians, 1 eV wide at half height, and there are no vibrations or excitations of a second electron. Everything is for 528 to 548 eV. The edge is where the cross-section first reaches 0.25 Mb, the mean energy is weighted by it, and a peak is a maximum that stands out by 3% of the highest. An initial-state shift is the depth of r²SCAN's 1s level with no hole, less the mean in the perfect cell. For that, the levels of the half of the atoms that lie furthest from the defect are aligned with the perfect cell's. The O is the hydroxyl's, or at a vacancy the one within 4 Å whose level the vacancy changes most, up or down. It's compared with the O at the same site of the perfect film. A film's spectrum would be the mean over all its O. The initial-state shifts aren't corrected for the charged defect's periodic images or background. In, Ga and Zn count as bonded to O within 2.65, 2.35 and 2.5 Å, and to H within 2.45, 2.2 and 2.25, and H to O within 1.3.", "film's_making": "The film is modelled by 8 cubic, periodic and stoichiometric cells of 174 atoms, with no surface and no hydrogen of their own. A learned potential cooled each from a melt, at 10 K/ps from 1,900 to 700 K, at no pressure. r²SCAN relaxed the cells to zero pressure, though a cube keeps a shear stress of about 1 GPa, and aged them: it put a vacancy (neutral, and +2) or a proton at each O, or a hydride beside each metal atom, relaxed, undid that and relaxed again, and kept any form that was over 0.04 eV lower with no O–O or metal–metal bond. A wider search can still find lower ones. A sputtered or ALD film isn't made so, and its structure may differ.", "known_errors": "At three sites in r²SCAN with a whole hole, a 3×3×3 mesh in place of the four k-points changed the cross-section by 1% on average, and moved the edge and peaks by at most 0.1 eV, though a faint peak can come or go. No larger cell was tried, and no second code has repeated a spectrum.", "lab_check": "Six measured peaks of crystalline β-Ga₂O₃, In₂O₃ and Mg(OH)₂ were compared with our nearest ones. On the scale that we had fixed beforehand, from the highest peaks of ZnO and MgO, r²SCAN's with a whole hole were 1.0 eV off on average, or 30% of the peaks' spacing, which misses our bar of 15%. That matched different peaks of MgO, so after seeing the spectra we set the scale here on ZnO alone. On it the miss is 0.5 eV (15%) with a whole hole in either functional, which is no fresh test. Half a hole does as well on the oxides, but gives no separate first peak in the hydroxide. The heights weren't checked, and we found no measured spectrum of a film like these or of a defect.", "series": "O K edges: oxygen vacancies in amorphous In–Ga–Zn oxide (In:Ga:Zn = 2:3:1)", "cell": {"name": "cell 6, site 72", "atoms_with_no_defect": "In24 Ga36 Zn12 O102", "side_Å": 13.13, "film's_density_g/cm³": 5.81}, "charge": "+2", "metals_about_the_vacant_site_in_the_perfect_film": "InGa2", "atoms_within_4_Å_of_the_defect_or_described_below,_by_their_numbers_in_this_cell,_xyz_in_Å": "the vacant site: 0.00 0.00 0.00; O 78: 1.10 0.53 -1.53; In 16: 1.83 -0.74 0.05; O 85: 0.34 -1.38 1.55; Ga 46: -0.55 0.99 -2.02; Ga 54: -1.50 -1.62 1.22; O 116: -1.09 2.30 -0.85; O 149: -1.97 -0.09 -2.48; O 114: -2.42 -2.14 -0.23; O 140: 3.28 0.86 0.20; O 142: -2.67 -0.47 2.09; O 151: 2.56 -1.60 -1.68; Ga 47: -3.17 -0.82 -1.28; O 166: 1.51 3.22 -0.58; O 143: -3.59 0.81 -0.48; Ga 42: 0.72 -0.65 3.62; O 159: 2.42 -0.14 2.88; O 147: 0.16 1.18 3.63; In 15: 2.67 2.07 -1.81; O 137: 3.08 -2.36 0.66; Zn 60: 0.54 -3.41 2.00", "about_this_form": ["The film doesn't go back once this defect is undone, so its changes include a lasting rearrangement."], "O": "atom 85", "is": "the most changed O within 4 Å", "neighbours_(and_how_many_O_each_metal_has)": "Ga at 1.88 Å (4 O), Zn at 2.09 Å (4 O), In at 2.21 Å (5 O), Ga at 2.23 Å (5 O)", "from_the_defect_Å": 2.1, "in_the_perfect_film": "Zn at 1.92 Å (4 O), Ga at 1.92 Å (4 O), Ga at 1.97 Å (5 O), In at 2.28 Å (6 O)", "moved_from_there_Å": 0.49, "initial-state_shift_in_r²SCAN_eV": 1.48, "of_which_the_change_from_the_perfect_film_eV": 0.39, "absorption_in_the_perfect_film": {"cross-section_in_Mb_at_every_0.5_eV_from_528_eV": {"r²SCAN, whole hole": "0.00 0.00 0.00 0.00 0.00 0.00 0.00 0.00 0.02 0.07 0.22 0.53 0.99 1.41 1.50 1.35 1.14 0.93 0.72 0.61 0.56 0.52 0.55 0.60 0.59 0.55 0.55 0.55 0.50 0.46 0.44 0.44 0.43 0.39 0.36 0.36 0.34 0.32 0.31 0.31 0.34", "r²SCAN, half a hole": "0.00 0.00 0.00 0.00 0.00 0.00 0.00 0.01 0.04 0.11 0.25 0.44 0.72 1.05 1.33 1.36 1.35 1.30 1.05 0.88 0.75 0.71 0.73 0.77 0.74 0.69 0.67 0.64 0.63 0.59 0.55 0.57 0.52 0.47 0.45 0.44 0.41 0.36 0.35 0.37 0.41", "LAK, whole hole": "0.00 0.00 0.00 0.00 0.00 0.00 0.00 0.01 0.03 0.10 0.27 0.59 1.03 1.38 1.43 1.28 1.06 0.85 0.66 0.57 0.53 0.52 0.53 0.57 0.56 0.52 0.51 0.52 0.49 0.46 0.43 0.44 0.42 0.37 0.36 0.36 0.35 0.32 0.31 0.31 0.34"}, "peaks_in_eV_(and_Mb)": {"r²SCAN, whole hole": "534.9 (1.51), 539.7 (0.60)", "r²SCAN, half a hole": "535.3 (1.37), 539.6 (0.77)", "LAK, whole hole": "534.8 (1.44), 539.6 (0.57)"}, "edge_eV": {"r²SCAN, whole hole": 533.07, "r²SCAN, half a hole": 533.01, "LAK, whole hole": 532.95}, "mean_energy_eV": {"r²SCAN, whole hole": 538.77, "r²SCAN, half a hole": 539.13, "LAK, whole hole": 538.75}}, "absorption_with_the_defect": {"cross-section_in_Mb_at_every_0.5_eV_from_528_eV": {"r²SCAN, whole hole": "0.00 0.00 0.00 0.00 0.00 0.00 0.01 0.04 0.10 0.29 0.86 1.55 1.77 1.47 1.16 0.87 0.66 0.54 0.46 0.44 0.42 0.36 0.33 0.36 0.45 0.50 0.49 0.50 0.50 0.45 0.41 0.41 0.41 0.37 0.33 0.34 0.37 0.37 0.37 0.39 0.42", "r²SCAN, half a hole": "0.00 0.00 0.00 0.00 0.00 0.00 0.01 0.04 0.13 0.34 0.68 1.17 1.60 1.81 1.60 1.26 1.00 0.80 0.67 0.61 0.51 0.44 0.44 0.52 0.55 0.53 0.56 0.61 0.60 0.56 0.53 0.50 0.45 0.39 0.39 0.42 0.42 0.41 0.42 0.44 0.44", "LAK, whole hole": "0.00 0.00 0.00 0.00 0.00 0.00 0.02 0.08 0.14 0.40 1.07 1.67 1.63 1.30 1.06 0.79 0.56 0.46 0.42 0.41 0.41 0.36 0.34 0.38 0.44 0.47 0.47 0.47 0.48 0.45 0.41 0.41 0.39 0.35 0.31 0.32 0.36 0.37 0.37 0.39 0.42"}, "peaks_in_eV_(and_Mb)": {"r²SCAN, whole hole": "533.9 (1.78), 541.7 (0.51)", "r²SCAN, half a hole": "534.5 (1.81), 541.7 (0.61)", "LAK, whole hole": "533.7 (1.73), 541.9 (0.48)"}, "edge_eV": {"r²SCAN, whole hole": 532.43, "r²SCAN, half a hole": 532.32, "LAK, whole hole": 532.31}, "mean_energy_eV": {"r²SCAN, whole hole": 538.29, "r²SCAN, half a hole": 538.45, "LAK, whole hole": 538.22}}, "change_from_the_perfect_film_eV": {"edge": {"r²SCAN, whole hole": -0.64, "r²SCAN, half a hole": -0.69, "LAK, whole hole": -0.64}, "mean energy": {"r²SCAN, whole hole": -0.47, "r²SCAN, half a hole": -0.68, "LAK, whole hole": -0.53}}, "run_times": ["r²SCAN ground state, with core levels and field gradients, in VASP, 2 runs (173 to 174 atoms): 623 to 650 s each on 16 vCPUs (Intel Xeon).", "r²SCAN single point with a core hole, and its absorption at that density, in VASP, 2 runs (173 to 174 atoms): 2,196 to 2,399 s each on 16 vCPUs (AMD EPYC, Intel Xeon).", "r²SCAN single point with half a core hole, and its absorption at that density, in VASP, 2 runs (173 to 174 atoms): 2,260 to 3,484 s each on 16 vCPUs (AMD EPYC, Intel Xeon).", "LAK single point with a core hole, and its absorption at that density, in VASP, 2 runs (173 to 174 atoms): 2,771 to 3,450 s each on 16 vCPUs (AMD EPYC, Intel Xeon).", "LAK ground state, with core levels and field gradients, in VASP, 2 runs (173 to 174 atoms): 891 to 1,149 s each on 16 vCPUs (AMD EPYC, Intel Xeon)."]}